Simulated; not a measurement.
{"formula": "MgTe", "space_group": "P6_3mc", "property": "the gap in a hybrid whose exact exchange follows the crystal's screening at every distance", "method": {"name": "a range-separated dielectric-dependent hybrid, starting from the crystal as relaxed in r²SCAN+rVV10", "program": "dft", "run_in": "DD-RSH-CAM with spin–orbit coupling", "in_general": "DD-RSH-CAM (Chen et al., 2018, Phys. Rev. Materials 2, 073803) has full exact exchange at short range, and at long range a share 1/ε∞, by r²SCAN. Elements beyond Ni bring spin–orbit coupling, except beside some lanthanides. Zero-point motion is omitted. On 37 semiconductors without O or Cu, at measured cells, its mean error was 0.16 eV, and plain HSE06's 0.22. Many oxides' gaps are 0.5 to 1 eV too wide. The DFT code gives the permittivity, the screening and the levels. Our own scripts fit the range, and find the band edges, taking levels between the k-mesh's points from a like hybrid of shorter range."}, "values": {"band_gap_by_DD-RSH-CAM_in_eV": 3.79, "excess_of_the_least_direct_gap_over_the_band_gap_by_DD-RSH-CAM_in_eV": 0, "electronic_permittivity_by_r²SCAN": 4.96, "inverse_range_of_the_screening_in_Å⁻¹": 1.09}, "structure": {"cell": {"a": 4.559, "c": 7.426}, "sites": [["Mg", "2b", "1/3", "2/3", 0], ["Te", "2b", "1/3", "2/3", 0.3762]], "relaxed_in": "r²SCAN+rVV10", "starting_structure": "a measured one from the Crystallography Open Database"}, "notes_on_the_results": {"notes": ["The DFT code calculated the crystal as relaxed in r²SCAN+rVV10, with no atom moved, and made its orbitals self-consistent in the dielectric-dependent hybrid DD-RSH-CAM. Here its share of exact exchange falls from 100% at short range to 20.2% at long range, and the rest is PBE's. The share is half way down when two electrons are 0.44 Å apart.", "The share at long range is the inverse of the electronic permittivity, which by perturbation theory in r²SCAN is 4.96, the mean of the principal values 4.92, 4.92 and 5.02.", "The inverse range, μ = 1.09 Å⁻¹, is fitted to the screening, as calculated at 572 wavevectors in the random-phase approximation on r²SCAN's bands.", "Band gap in DD-RSH-CAM, with spin–orbit coupling: 3.79 eV, direct, at Γ. Without the coupling the band gap is 4.08 eV."]}, "run_times": {"this_calculation": ["r²SCAN DFPT permittivity and Born charges with their ground state (4 atoms, 75 k-points, 600-point k-mesh for the field's response in a reduced basis): 2.5 min on 4 vCPUs (Intel Xeon).", "RPA@r²SCAN dielectric matrix at one q-point with its ground state (4 atoms, 2×2×2 k-mesh, 1,200 empty bands, 150 eV screening cutoff): 8 s on 16 vCPUs (AMD EPYC).", "DD-RSH-CAM single point (4 atoms, 48 k-points): 7 s on 16 vCPUs (AMD EPYC).", "DD-RSH-CAM's screened stand-in single point with band energies (4 atoms, 48 k-points, bands at 4 k-points): 12 s on 16 vCPUs (AMD EPYC).", "r²SCAN+SOC single point with band energies (4 atoms, 75 k-points, with a search for the band edges over many further k-points): 32 s on 16 vCPUs (AMD EPYC).", "DD-RSH-CAM+SOC single point (4 atoms, 48 k-points): 30 s on 16 vCPUs (AMD EPYC).", "Together these used 34 vCPU-minutes."]}}